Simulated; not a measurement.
{"formula": "Ac4MgCr3O12", "space_group": "P-1", "property": "orbital make-up of the electronic states", "method": {"name": "r²SCAN+U (U = 1 eV on Cr), with Löwdin's projections of the states", "program": "our DFT code", "known_error": "In our tests on eleven compounds of Cr to Ni, VASP's U, which acts on other orbitals than our DFT code's, gave the d states 1 to 9 points more of the valence edge, in one made the lowest empty state another band's, and moved the d states' centre up by up to 0.4 eV and the anion's p down by up to 0.6 in the five where those were compared, while another choice of orbitals often changes a share by 10 to 60% of itself."}, "notes": ["Our DFT code projects the states on free atoms' orbitals, made orthogonal by Löwdin's method, and our own script averages over energy, so counts and shares are approximate.", "A shell's centre is the mean energy of the middle 80% of its filled states, over all its element's atoms, and its marks are the means around their 10% and 90% points. Its count includes its share of the bonds, so a formally empty shell has one too.", "What a shell has below the lowest energy that is counted, as in the 2s bands of N, O and F, is left out, so its count can be short.", "Energies are from the valence-band top, and states are counted down to −12 eV. A shell may have gaps between its marks, so its centre is a mean and needn't be a level. Weight in a distant band can pull a mark far out, and the centre too.", "The U lowers the filled states of the shell that it acts on and raises the empty ones, so these figures depend on its size.", "The shares of the highest filled and the lowest empty state are means over any states that are degenerate with them. Those within 0.3 eV can differ, since a flatter band nearby can outweigh that state.", "The rest of the states lies in shells that aren't named, such as most elements' outer s, or in no orbital, as between the atoms. Most metals' empty p shells aren't projected on, so their neighbours' counts and shares take in part of that weight.", "The d shell of Ac is wide enough to take in part of the neighbours' states, so its weight in the filled states can be too high.", "The f shell of Ac is empty in the free atom, so its count is mixed in from other states, and its weight in the filled states depends much on the projection.", "The values leave out spin–orbit coupling.", "The remaining notes are on the crystal's structure and ground state.", "In our tests on oxides, the gap in r²SCAN with a U missed measured ones by 0.5 eV on average, and was about as often too wide as too narrow.", "r²SCAN+U can choose the wrong magnetic order, or give one to a crystal that really has none."], "caution": "The crystal's structure or ground state is in some doubt; see the notes after the results.", "structure": {"cell": {"a": 5.556, "b": 5.562, "c": 7.96, "alpha": 90.17, "beta": 90.25, "gamma": 89.89}, "sites": [["Mg", "1a", 0, 0, 0], ["Cr", "1b", 0, 0, 0.5], ["Cr", "1e", 0.5, 0.5, 0], ["Cr", "1h", 0.5, 0.5, 0.5], ["Ac", "2i", 0.0011, 0.4984, 0.2516], ["Ac", "2i", 0.4975, 0.0001, 0.749], ["O", "2i", 0.0132, 0.9788, 0.7468], ["O", "2i", 0.2257, 0.2763, 0.5045], ["O", "2i", 0.2803, 0.2418, 0.9956], ["O", "2i", 0.242, 0.7197, 0.016], ["O", "2i", 0.2759, 0.7739, 0.4837], ["O", "2i", 0.513, 0.4781, 0.2489]], "relaxed_in": "r²SCAN+U (U = 1 eV on Cr)", "starting_structure": "a guess, made by putting other elements into another crystal's structure, and relaxing or resizing it with learned potentials"}, "values": {"filled_shells": {"Cr 3d": {"electrons_per_atom": 4.0, "centre_eV": -2.76, "lower_mark_eV": -5.1, "upper_mark_eV": -0.2}, "Ac 6d": {"electrons_per_atom": 1.1, "centre_eV": -3.54, "lower_mark_eV": -5.2, "upper_mark_eV": -1.5}, "Ac 5f": {"electrons_per_atom": 0.4, "centre_eV": -3.11, "lower_mark_eV": -5.3, "upper_mark_eV": -1.4}, "O 2p": {"electrons_per_atom": 4.9, "centre_eV": -3.08, "lower_mark_eV": -5.0, "upper_mark_eV": -1.4}}, "shares_within_0.3_eV_of_the_valence_band_top_percent": {"Cr 3d": 59, "O 2p": 34, "Ac 6d": 3, "Ac 5f": 1, "the rest": 2}, "shares_within_0.3_eV_of_the_conduction_band_bottom_percent": {"Cr 3d": 66, "O 2p": 25, "Ac 6d": 4, "Ac 5f": 1, "the rest": 4}, "shares_of_the_highest_filled_state_percent": {"Cr 3d": 59, "O 2p": 36, "Ac 6d": 2, "Ac 5f": 2, "the rest": 2}, "shares_of_the_lowest_empty_state_percent": {"Cr 3d": 70, "O 2p": 19, "Ac 6d": 6, "Ac 5f": 1, "the rest": 4}, "other_spins_edge_below_the_valence_band_top_eV": 0.1, "other_spins_edge_above_the_conduction_band_bottom_eV": 1.5, "top_and_bottom_have_opposite_spins": false}, "ground_state": {"method": "r²SCAN+U", "program": "our DFT code", "energy_above_hull_meV_per_atom": 3, "magnetic_order": "ferrimagnetic"}, "notes_on_the_results": {"notes": ["The remaining notes are on the crystal's structure and ground state.", "The electrons with a U may settle in several states, and this is the lowest that a search found in this cell."]}, "run_times": {"this_property": ["Our DFT code, r²SCAN+U single point with density of states (20 atoms, 144 k-points, 700-point k-mesh for the density of states, spin-polarised): 8.0 min on 16 vCPUs (Intel Xeon)."]}}